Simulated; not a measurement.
{"formula": "Ti4GeC2As", "space_group": "P-6m2", "property": "relaxed structure and formation energy", "method": {"name": "r²SCAN", "program": "dft", "known_error": "On alloys and other crystals with few anions or none in our tests, it missed measured formation enthalpies by 0.05 eV per atom and volumes by 1.5% on average. Its competing phases and elements may have used any of our builds. Put on one zero, their energies agreed within 0.13 meV per atom in nine of ten, but about one magnetic run in fifty ended in another state."}, "notes": ["A learned potential took the relaxation's first steps, and DFT finished it. No distortion of lower symmetry was looked for, except any that an order of spins or orbitals brings, so the crystal may be unstable against one.", "The hull is built from a list of measured and predicted phases of these elements, in the same method. Most of those were relaxed by a learned potential and then loosely by DFT, which in a few left the potential's cell as it was.", "In our tests the cohesive energies of 22 transition metals missed by 0.4 eV per atom on average, and a compound carries its elements' errors in proportion.", "The states at the Fermi level are averaged over about 0.1 eV.", "A label such as Ti1 counts that element's sites, in the structure's order.", "Our list of phases has no other structure of this formula, so none was compared."], "values": {"formation_energy_eV_per_atom": -0.946, "energy_above_hull_meV_per_atom": 32, "cohesive_energy_eV_per_atom": 6.04, "band_gap_eV": 0.0, "states_at_fermi_level_per_eV_per_atom": 0.35, "unenhanced_sommerfeld_coefficient_mJ_per_K2_per_mol_of_atoms": 0.81, "density_g_per_cm3": 5.66, "volume_Å3_per_atom": 13.3, "magnetic_order": "none", "dimensions_of_bonding": 3, "is_polar": false, "nearest_neighbours_Å": {"Ti–C": 2.14, "Ti–As": 2.6, "Ti–Ge": 2.74}, "neighbours": {"Ti1": "3 C at 2.15 Å, 3 As at 2.60 Å and 9 Ti (3 at 2.92 and 6 at 3.15 Å) [TiC₃As₃ octahedron, angles 75 to 95°]", "Ti2": "3 C at 2.14 Å, 3 Ge at 2.74 Å and 9 Ti (3 at 2.92 and 6 at 3.15 Å)", "Ge": "6 Ti at 2.74 Å and 6 Ge at 3.15 Å [distorted anticuboctahedron]", "C": "6 Ti (3 at 2.14 and 3 at 2.15 Å)", "As": "6 Ti at 2.60 Å"}, "lowest_mixture_of_other_formulas": [{"formula": "Ti3GeC2", "space_group": "P6_3/mmc", "share_of_atoms": 0.75, "formation_energy_eV_per_atom": -0.951, "structure_is_from": "the Materials Project"}, {"formula": "TiAs", "space_group": "P6_3/mmc", "share_of_atoms": 0.25, "formation_energy_eV_per_atom": -1.06, "structure_is_from": "the Materials Project"}], "energy_above_that_mixture_meV_per_atom": 32}, "structure": {"cell": {"a": 3.149, "c": 12.391}, "sites": [["Ti", "2g", 0, 0, 0.3499], ["Ti", "2h", "1/3", "2/3", 0.1659], ["Ge", "1a", 0, 0, 0], ["C", "2i", "2/3", "1/3", 0.257], ["As", "1d", "1/3", "2/3", 0.5]], "relaxed_in": "r²SCAN", "before_relaxation": {"source": "a calculated one from the Open Quantum Materials Database", "space_group": "P-6m2", "cell": {"a": 3.144, "c": 12.51}, "sites": [["Ti", "2g", 0, 0, 0.3478], ["Ti", "2h", "1/3", "2/3", 0.1647], ["Ge", "1a", 0, 0, 0], ["C", "2i", "2/3", "1/3", 0.2553], ["As", "1d", "1/3", "2/3", 0.5]]}}, "notes_on_the_results": {"notes": ["Through its 3 C and 3 As, Ti1 shares a face with 1 Ti, edges with 9 Ti, and corners with 9 Ti (Ti–C/As–Ti 139 to 179°). Through its 3 C, Ti2 shares edges with 3 Ti, and corners with 9 Ti (Ti–C–Ti 95 to 179°). That count leaves out Ge.", "The formation energy is relative to ω-Ti (lower in r²SCAN than its usual form), diamond Ge, graphite and black As (not its usual form).", "No lower state came from starting with parallel spins."]}, "run_times": {"relaxation_and_ground_state": ["The learned potential PET-MAD, first guess at the structure, which DFT may not use (8 atoms): 12 s on 4 vCPUs (AMD EPYC).", "r²SCAN single point, 5 runs (8 atoms): from 6 s (363 k-points, light settings) to 18 s (1,024 k-points) on 4 vCPUs (AMD EPYC), summing to 55 s.", "r²SCAN relaxation (8 atoms, 432 k-points, 6 steps): 16 s on 4 vCPUs (AMD EPYC).", "r²SCAN relaxation (8 atoms, 1,024 k-points, 3 steps): 12 s on 16 vCPUs (AMD EPYC).", "r²SCAN single point with band energies (8 atoms, 588 k-points, bands at 204 k-points): 27 s on 4 vCPUs (AMD EPYC).", "Together these used 11 vCPU-minutes."]}}